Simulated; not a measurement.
{"material": "amorphous SiO₂/largely crystalline HfO₂ with an oxide layer of 50% Ce and 50% Gd, at 10.9×10¹⁴ cations/cm²", "family": "thinner and thicker dipole layers between amorphous silica and largely crystalline hafnia", "design": {"dopant": "Ce", "codopant": "Gd", "share": 50, "cations": 12}, "added_cations_1e14_per_cm2": {"Ce": 5.44, "Gd": 5.44}, "method": "Learned potentials made this structure. NEP89 quenched the two films, and PET-MAD relaxed them, and then, with every mass set to 25 u, melted the middle of the stack at 5000 K, held it at 3200 K for 4.5 ps, cooled it to 1400 K in 9 ps and then to 100 K, and relaxed it. r²SCAN in VASP at 420 eV (PAW, Γ point, dipole correction) then relaxed it for up to 12 steps, towards 0.12 eV/Å. Atoms tagged 0 stayed where the potentials put them, and those tagged 2 moved as one body. A threshold shift is the vacuum step of a blank, which is the same stack with a layer of HfO₂, less this stack's. The learned potential is poor for open 4f shells, so it melted Y in place of Gd, and only the DFT relaxation tells the two apart. There Gd is trivalent, with its 4f electrons held in the core, so their levels are left out of the gap. Our DFT code has no PAW file of Eu, Gd or Yb with 4f in the core, so VASP calculated these cells. The undoped ones are our DFT code's. The blank's layer has as many cations as this one. What HSE06 adds to the blank is taken from a blank with eight. No cell was tested for whether bonds still join the silica to the hafnia.", "check_against_measurements": "At this dose the method failed its check. With La, Al and Y, mean shifts from the blank were 0.37 V off, where predicting no shift gives 0.29, though the three came out in the measured order. From the stack with no layer, which wasn't the check's zero, they were 0.20 V off. The measured values were interpolated or scaled from other doses, and the other elements and quantities are unchecked at this one. No measured shift was compared for Ce. Measured with Gd alone, in other stacks: about −0.35 V from a cap of unknown dose, though +0.11 V without the gate's silicon overlayer (Caraveo-Frescas et al., Applied Physics Letters, 2012).", "limits": "There is no silicon channel, gate metal or fixed charge, and the layer was put at the interface by hand. The potentials have no explicit long-range electrostatics. PET-MAD's energies favour large dipoles more than r²SCAN's do, so it probably exaggerates differences between layers. The slab's free faces can set its gap. The melt's height is fixed by an assumed volume for each oxide, which the added thickness mostly repeats.", "note": "This is one small glass. Its step scatters from glass to glass by 0.6 to 1.2 V, depending on the layer, so only the mean of many is a prediction. A state's shares are of its weight inside VASP's PAW spheres, and another division would give other shares.", "zero_of_the_shifts": "The blank only adds HfO₂ to HfO₂, which should shift nothing, yet its vacuum step lies 0.41 ± 0.05 V from that of the stack with no layer, for an unknown cause. So the zero of these shifts is unsure by about that much, and those from the blank were mostly more negative than the measured ones.", "threshold_shift_of_all_cells_V": {"mean": -0.702, "standard_error": 0.07, "cells": 125, "mean_from_the_stack_with_no_layer": -0.285}, "r2SCAN": {"vacuum_step_hafnia_less_silica_eV": -0.841, "slab_gap_eV": 1.454, "highest_filled_state_shares": {"O": 0.95, "Si": 0.0, "Hf": 0.05, "Gd": 0.0, "Ce": 0.0}, "lowest_empty_state_shares": {"O": 0.01, "Si": 0.0, "Hf": 0.0, "Gd": 0.0, "Ce": 0.99}, "threshold_shift_V": -0.815, "largest_force_left_eV_per_angstrom": 0.215, "dopants": {"Ce": {"effective_coordination_number": 4.24, "oxygen_bond_angstrom": 2.191, "share_of_its_oxygens_on_Si": 0.62, "share_of_its_oxygens_on_Hf": 0.23}, "Gd": {"effective_coordination_number": 5.55, "oxygen_bond_angstrom": 2.286, "share_of_its_oxygens_on_Si": 0.21, "share_of_its_oxygens_on_Hf": 0.62}}, "Si_O_Si_bridges": 39, "oxygens_on_one_Si": 18, "O_O_bonds": 0}, "structure_from_the_learned_potentials": {"cell_angstrom": [10.5, 10.5, 31.0], "elements": "O Si O O Si O O O O O O O Si Si O O Si Si O O Si O O O O O O Si Si O Si Si O Si Si Si O Si O O O Si Si O O O O O Si Si O O Si Si O O O O O O Si O O O O Si O O O O Si O O O O Hf O O Hf O O O O O O O Hf O O O O O O Hf O O O O Hf O O O Hf Hf O O Hf Hf O O O O O O O O Hf O Hf O Hf Hf O Hf O Hf O Hf O Hf Hf O Hf O O Hf O Hf Hf O O Hf O Hf O O O O O O O Gd Ce O O O Gd O Gd O Gd Ce O Gd O O O O O Gd Ce O Ce Ce Ce O O", "tags": "111010100010011100000100100111111011000101011111000100100001010010110010122222112211112221212122112212111122211111121222122221212111212122211211111111111111111111111111111111111", "positions_angstrom": [[0.993, 3.913, 12.29], [3.006, 6.441, 15.29], [9.841, 2.16, 11.43], [10.174, 3.996, 5.406], [0.02, 9.259, 11.367], [6.128, 1.006, 5.884], [2.05, 5.378, 10.116], [4.032, 7.667, 8.508], [0.287, 7.834, 7.722], [8.171, 8.088, 8.072], [6.402, 6.953, 12.796], [9.475, 1.37, 5.798], [5.433, 10.312, 6.778], [2.733, 4.054, 9.546], [9.865, 8.515, 10.062], [0.898, 0.021, 10.844], [9.619, 8.668, 8.472], [2.504, 10.096, 7.04], [2.319, 4.42, 5.785], [2.261, 8.677, 6.238], [0.765, 8.012, 6.178], [6.865, 6.842, 10.162], [1.303, 0.606, 6.667], [10.314, 9.224, 5.567], [0.74, 8.404, 12.52], [5.412, 8.695, 6.461], [7.575, 3.194, 5.708], [8.895, 4.276, 14.358], [4.311, 9.657, 11.91], [1.785, 2.747, 9.513], [6.0, 6.2, 11.406], [8.676, 1.02, 11.312], [9.978, 4.308, 10.102], [4.936, 7.294, 7.203], [5.288, 3.204, 11.229], [10.008, 3.814, 11.632], [6.409, 2.52, 8.011], [6.594, 1.3, 9.072], [6.242, 6.45, 7.65], [3.766, 3.541, 10.786], [8.523, 5.543, 8.63], [6.176, 1.19, 13.01], [10.264, 0.127, 6.451], [8.007, 0.961, 9.831], [6.437, 0.925, 14.565], [3.878, 8.437, 12.898], [5.214, 2.474, 12.722], [5.769, 10.202, 12.445], [9.132, 2.937, 6.115], [0.816, 5.0, 6.038], [6.099, 10.469, 8.261], [2.232, 8.05, 10.45], [6.217, 2.586, 6.385], [9.75, 4.507, 8.504], [8.934, 4.407, 12.69], [9.269, 3.171, 7.719], [0.504, 5.069, 7.636], [4.152, 6.164, 6.327], [0.719, 6.55, 5.474], [4.502, 9.367, 10.355], [3.755, 4.588, 6.558], [6.208, 4.524, 11.297], [2.544, 9.824, 8.632], [3.454, 4.271, 8.121], [8.675, 0.559, 17.108], [7.463, 6.754, 8.643], [2.816, 5.429, 13.986], [3.244, 0.29, 12.248], [3.888, 0.28, 6.638], [4.923, 3.544, 6.059], [3.304, 8.691, 9.483], [9.679, 10.195, 7.914], [1.35, 0.725, 21.854], [2.752, 2.452, 23.574], [0.026, 2.444, 23.768], [4.156, 7.693, 24.064], [2.784, 0.695, 25.525], [8.036, 0.696, 25.525], [5.065, 1.228, 16.104], [9.285, 4.11, 18.071], [0.02, 5.94, 23.773], [8.03, 4.195, 25.539], [10.241, 5.057, 14.972], [6.621, 4.226, 21.654], [9.525, 7.545, 17.799], [6.429, 6.022, 19.876], [9.403, 4.191, 24.064], [2.78, 4.192, 25.534], [0.346, 0.689, 25.583], [3.905, 7.696, 22.007], [2.744, 5.938, 23.577], [1.472, 7.556, 21.339], [7.994, 5.938, 23.578], [7.825, 5.944, 21.446], [8.003, 2.454, 23.578], [0.027, 9.439, 23.765], [1.041, 2.323, 19.87], [6.517, 9.06, 19.653], [1.494, 2.443, 25.156], [8.033, 7.691, 25.529], [1.264, 5.034, 18.882], [5.592, 7.698, 25.594], [5.172, 7.636, 20.392], [2.805, 3.927, 17.898], [6.486, 2.72, 16.389], [9.138, 4.073, 21.888], [4.156, 4.195, 24.063], [6.745, 2.446, 25.161], [5.273, 9.443, 23.772], [7.328, 8.906, 15.623], [5.774, 0.476, 17.752], [3.79, 2.872, 16.122], [1.148, 9.668, 19.868], [3.847, 6.019, 20.02], [6.387, 2.626, 19.703], [0.342, 7.692, 25.589], [7.643, 2.445, 21.487], [5.596, 0.695, 25.586], [9.408, 7.689, 24.061], [5.589, 4.195, 25.592], [2.518, 9.448, 21.399], [4.162, 0.696, 24.06], [2.781, 7.691, 25.531], [6.74, 5.944, 25.164], [5.277, 2.447, 23.771], [10.28, 4.024, 20.076], [5.27, 5.946, 23.778], [10.448, 0.69, 20.419], [2.751, 9.442, 23.576], [2.548, 5.904, 21.525], [7.742, 9.414, 21.447], [9.127, 0.651, 21.979], [1.493, 9.439, 25.156], [9.012, 9.681, 19.813], [8.003, 9.442, 23.576], [2.505, 2.46, 21.402], [0.339, 4.19, 25.59], [9.413, 0.691, 24.058], [6.743, 9.443, 25.158], [3.926, 4.13, 21.874], [9.328, 2.714, 14.703], [1.489, 5.939, 25.16], [4.644, 6.653, 15.463], [5.191, 4.322, 20.094], [9.008, 2.275, 19.963], [1.753, 1.672, 13.759], [4.79, 4.558, 18.004], [3.828, 0.797, 21.745], [7.63, 1.556, 12.423], [4.392, 6.332, 11.238], [9.115, 7.784, 21.865], [5.574, 4.563, 15.954], [10.351, 5.644, 17.136], [9.183, 10.118, 11.971], [3.904, 9.242, 19.951], [3.593, 2.837, 19.604], [10.321, 7.847, 19.939], [0.144, 10.213, 14.962], [2.17, 9.695, 14.151], [4.18, 10.113, 15.207], [7.859, 9.175, 17.81], [1.57, 3.462, 14.754], [2.458, 5.498, 16.52], [7.854, 2.402, 17.961], [6.636, 0.644, 21.478], [7.582, 4.888, 15.04], [5.722, 1.915, 10.314], [6.597, 7.689, 21.824], [1.341, 4.283, 21.485], [5.144, 0.608, 19.861], [5.758, 8.355, 14.4], [2.177, 7.782, 15.164], [1.84, 1.77, 11.441], [2.391, 6.507, 11.88], [8.917, 0.515, 14.92], [1.235, 3.227, 16.792], [9.331, 5.857, 20.089]]}, "structure_after_r2SCAN": {"cell_angstrom": [10.5, 10.5, 31.0], "elements": "O Si O O Si O O O O O O O Si Si O O Si Si O O Si O O O O O O Si Si O Si Si O Si Si Si O Si O O O Si Si O O O O O Si Si O O Si Si O O O O O O Si O O O O Si O O O O Si O O O O Hf O O Hf O O O O O O O Hf O O O O O O Hf O O O O Hf O O O Hf Hf O O Hf Hf O O O O O O O O Hf O Hf O Hf Hf O Hf O Hf O Hf O Hf Hf O Hf O O Hf O Hf Hf O O Hf O Hf O O O O O O O Gd Ce O O O Gd O Gd O Gd Ce O Gd O O O O O Gd Ce O Ce Ce Ce O O", "tags": "111010100010011100000100100111111011000101011111000100100001010010110010122222112211112221212122112212111122211111121222122221212111212122211211111111111111111111111111111111111", "positions_angstrom": [[0.999, 3.893, 12.29], [3.025, 6.284, 15.188], [9.847, 2.154, 11.409], [10.174, 3.996, 5.406], [0.009, 9.256, 11.324], [6.128, 1.006, 5.884], [2.047, 5.349, 10.136], [4.032, 7.667, 8.508], [0.287, 7.834, 7.722], [8.171, 8.088, 8.072], [6.386, 6.867, 12.787], [9.475, 1.37, 5.798], [5.433, 10.312, 6.778], [2.722, 4.036, 9.532], [9.829, 8.483, 10.062], [0.877, -0.001, 10.759], [9.619, 8.668, 8.472], [2.504, 10.096, 7.04], [2.319, 4.42, 5.785], [2.261, 8.677, 6.238], [0.765, 8.012, 6.178], [6.853, 6.817, 10.159], [1.303, 0.606, 6.667], [10.314, 9.224, 5.567], [0.713, 8.433, 12.502], [5.412, 8.695, 6.461], [7.575, 3.194, 5.708], [8.863, 4.199, 14.297], [4.297, 9.632, 11.881], [1.759, 2.738, 9.483], [5.989, 6.148, 11.381], [8.679, 1.033, 11.284], [9.993, 4.307, 10.095], [4.936, 7.294, 7.203], [5.263, 3.161, 11.226], [10.023, 3.8, 11.612], [6.409, 2.52, 8.011], [6.594, 1.3, 9.072], [6.242, 6.45, 7.65], [3.746, 3.488, 10.768], [8.523, 5.543, 8.63], [6.173, 1.133, 12.973], [10.264, 0.127, 6.451], [8.018, 0.975, 9.806], [6.427, 0.786, 14.51], [3.878, 8.376, 12.825], [5.195, 2.425, 12.724], [5.77, 10.163, 12.375], [9.132, 2.937, 6.115], [0.816, 5.0, 6.038], [6.099, 10.469, 8.261], [2.211, 8.001, 10.445], [6.217, 2.586, 6.385], [9.75, 4.507, 8.504], [8.918, 4.379, 12.639], [9.269, 3.171, 7.719], [0.504, 5.069, 7.636], [4.152, 6.164, 6.327], [0.719, 6.55, 5.474], [4.464, 9.358, 10.328], [3.755, 4.588, 6.558], [6.194, 4.474, 11.284], [2.544, 9.824, 8.632], [3.454, 4.271, 8.121], [8.678, 0.514, 16.948], [7.463, 6.754, 8.643], [3.076, 5.154, 13.965], [3.236, 0.262, 12.246], [3.888, 0.28, 6.638], [4.923, 3.544, 6.059], [3.268, 8.664, 9.473], [9.679, 10.195, 7.914], [1.338, 0.653, 21.692], [2.742, 2.362, 23.391], [0.017, 2.354, 23.586], [4.147, 7.604, 23.881], [2.775, 0.606, 25.342], [8.026, 0.606, 25.343], [5.032, 1.098, 16.015], [9.296, 4.068, 17.931], [0.01, 5.851, 23.59], [8.02, 4.105, 25.357], [10.221, 4.962, 14.89], [6.614, 4.142, 21.483], [9.523, 7.461, 17.634], [6.415, 5.93, 19.714], [9.393, 4.101, 23.882], [2.77, 4.103, 25.352], [0.336, 0.599, 25.401], [3.906, 7.585, 21.836], [2.734, 5.848, 23.394], [1.49, 7.475, 21.2], [7.984, 5.849, 23.396], [7.803, 5.863, 21.284], [7.993, 2.365, 23.396], [0.017, 9.349, 23.582], [1.042, 2.254, 19.718], [6.498, 8.987, 19.542], [1.484, 2.354, 24.974], [8.023, 7.602, 25.347], [1.261, 4.991, 18.776], [5.582, 7.609, 25.411], [5.16, 7.544, 20.241], [2.774, 3.814, 17.832], [6.371, 2.603, 16.243], [9.128, 3.981, 21.721], [4.146, 4.105, 23.881], [6.735, 2.357, 24.978], [5.263, 9.353, 23.59], [7.356, 8.845, 15.476], [5.806, 0.289, 17.583], [3.673, 2.668, 16.036], [1.16, 9.607, 19.721], [3.845, 5.919, 19.852], [6.39, 2.564, 19.533], [0.332, 7.602, 25.406], [7.645, 2.367, 21.322], [5.586, 0.605, 25.404], [9.398, 7.6, 23.878], [5.579, 4.105, 25.41], [2.51, 9.364, 21.242], [4.152, 0.607, 23.878], [2.771, 7.602, 25.349], [6.73, 5.854, 24.982], [5.268, 2.358, 23.589], [10.273, 3.947, 19.953], [5.26, 5.857, 23.595], [10.45, 0.619, 20.26], [2.741, 9.352, 23.393], [2.55, 5.814, 21.363], [7.734, 9.332, 21.298], [9.127, 0.564, 21.805], [1.483, 9.349, 24.974], [9.009, 9.613, 19.659], [7.993, 9.352, 23.394], [2.484, 2.374, 21.263], [0.329, 4.101, 25.408], [9.403, 0.601, 23.876], [6.733, 9.354, 24.976], [3.919, 4.051, 21.705], [9.262, 2.629, 14.64], [1.479, 5.849, 24.978], [4.606, 6.669, 15.483], [5.19, 4.239, 19.948], [9.016, 2.204, 19.806], [1.526, 1.523, 13.665], [4.731, 4.442, 17.828], [3.806, 0.705, 21.594], [7.608, 1.546, 12.381], [4.383, 6.282, 11.22], [9.096, 7.701, 21.693], [5.421, 4.432, 15.704], [10.378, 5.61, 17.037], [9.192, 10.136, 11.95], [3.884, 9.131, 19.806], [3.589, 2.745, 19.473], [10.337, 7.761, 19.802], [0.122, 9.985, 15.08], [2.092, 9.593, 14.096], [4.163, 9.973, 15.12], [7.824, 9.13, 17.689], [1.541, 3.334, 14.716], [2.417, 5.379, 16.416], [7.861, 2.382, 17.776], [6.649, 0.571, 21.323], [7.519, 4.764, 14.952], [5.707, 1.88, 10.315], [6.592, 7.595, 21.658], [1.337, 4.197, 21.331], [5.136, 0.525, 19.723], [5.718, 8.304, 14.349], [2.076, 7.504, 14.836], [1.825, 1.738, 11.392], [2.392, 6.469, 11.909], [8.958, 0.411, 14.807], [1.182, 3.134, 16.739], [9.307, 5.757, 19.935]]}, "run_times": ["melt and quench of 2 cells with the learned potential PET-MAD, 64 runs (177 atoms): 2,506 to 5,642 s each on 4 vCPUs (AMD EPYC, Intel Xeon).", "r²SCAN relaxation in VASP, 128 runs (177 atoms): 2,319 to 20,330 s each on 16 vCPUs (AMD EPYC, Intel Xeon).", "HSE06 single point in VASP, 4 runs (177 atoms): 1,984 to 5,320 s each on 16 vCPUs (AMD EPYC)."]}